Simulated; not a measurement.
{"formula": "BaMgAuSn2", "space_group": "I-4m2", "property": "Mössbauer parameters", "of": {"nucleus": "119Sn"}, "method": {"name": "r²SCAN", "program": "dft", "known_error": "In our tests its isomer shifts missed 27 measured ones by 0.12 mm/s on average, and its splittings were typically a quarter off, and too large for tin(II)."}, "notes": ["The parameters are for atoms at rest. Velocities are for the γ ray of 23.87 keV. The splitting has the sign of eQVzz, for the excited level's tabulated quadrupole moment Q of −132 mb (Stone, IAEA, INDC(NDS)-0833, 2021).", "The isomer shift is against CaSnO₃ or SnO₂, from the density at the nucleus by a straight line that is fitted to the measured shifts of 27 sites. How well it ranks similar crystals hasn't been tested.", "Spin–orbit coupling is left out, which can move the gradients at and beside Au and Sn. In our tests it moved some heavy elements' by next to nothing, and Bi's in Bi₂Se₃ by over half."], "values": {"sites": {"Sn": {"isomer_shift_mm_per_s": 1.96, "quadrupole_splitting_mm_per_s": 1.29, "Vzz_1e21_V_per_m2": -15.2, "asymmetry": 0.39, "Vzz_axis": "at right angles to c"}}}, "structure": {"cell": {"a": 4.759, "c": 12.123}, "sites": [["Ba", "2a", 0, 0, 0], ["Mg", "2c", 0, 0.5, 0.25], ["Au", "2d", 0, 0.5, 0.75], ["Sn", "4e", 0, 0, 0.3802]], "relaxed_in": "r²SCAN", "starting_structure": "a calculated one from the Alexandria database"}, "ground_state": {"method": "r²SCAN", "program": "dft", "energy_above_hull_meV_per_atom": 54, "magnetic_order": "none"}, "notes_on_the_results": {"notes": ["By Löwdin's projections, Sn's valence shell holds 1.50 s and 3.29 p electrons, of which the p orbital along the axis of Vzz holds 1.26 electrons, and the two across it 1.01 each on average. These counts move charge from anions to cations, so they compare only between sites with like neighbours, and to about 0.03 electron. In our tests such counts followed large changes of a gradient, but not always those of about 10%. In a few test crystals an s electron was worth about +3.6 mm/s of shift, and a p electron −0.4."]}, "run_times": {"this_property": ["r²SCAN single point with electric field gradients, 2 runs (5 atoms): 22 s (1,600 k-points) and 36 s (3,087 k-points) on 4 vCPUs (AMD EPYC).", "r²SCAN single point (5 atoms, 800 k-points): 26 s on 4 vCPUs (Intel Xeon).", "Together these used 5.6 vCPU-minutes."]}}